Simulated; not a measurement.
{"material": "amorphous SiO₂/largely crystalline HfO₂ with an oxide layer of 75% In and 25% Ti", "family": "dipole layers between amorphous silica and largely crystalline hafnia", "design": {"dopant": "In", "codopant": "Ti", "share": 25}, "added_cations_1e14_per_cm2": {"In": 5.44, "Ti": 1.81}, "method": "Learned potentials made this structure. NEP89 quenched the two films, and PET-MAD relaxed them, and then, with every mass set to 25 u, melted the middle of the stack at 5000 K, held it at 3200 K for 4.5 ps, cooled it to 1400 K in 9 ps and then to 100 K, and relaxed it. r²SCAN at 500 eV (PAW, Γ point, dipole correction) then relaxed it for up to 12 steps, towards 0.12 eV/Å. Atoms tagged 0 stayed where the potentials put them, and those tagged 2 moved as one body. The undoped stacks' and crystalline oxides' values were calculated beforehand in the DFT code, with the same PAW files. A threshold shift is the vacuum step of a blank, which is the same stack with a layer of HfO₂, less this stack's.", "check_against_measurements": "This method missed its check: for six elements, differences between mean shifts were 0.32 V off, where 0.25 was allowed and predicting no change gives 0.44. That supports a large change's direction, and not its size. The other quantities are unchecked. No measured shift was compared for In. Measured with Ti alone, in other stacks: about +0.25 V for 1 nm of its oxide (Maeng et al., Applied Physics Letters 96, 082905, 2010).", "limits": "There is no silicon channel, gate metal or fixed charge, and the layer was put at the interface by hand. The potentials have no explicit long-range electrostatics. PET-MAD's energies favour large dipoles more than r²SCAN's do, so it probably exaggerates differences between layers. The slab's free faces can set its gap. The melt's height is fixed by an assumed volume for each oxide, which the added thickness mostly repeats.", "note": "This is one small glass. Its step scatters from glass to glass by 0.6 to 1.2 V, depending on the layer, so only the mean of many is a prediction. A state's shares are as the DFT code divides it among the atoms, and another division would give other shares.", "zero_of_the_shifts": "The blank only adds HfO₂ to HfO₂, which should shift nothing, yet its vacuum step lies 0.26 ± 0.05 V from that of the stack with no layer, for an unknown cause. So the zero of these shifts is unsure by about that much, and those from the blank were mostly more negative than the measured ones. This layer's mean shift is negative from the blank and positive from the stack with no layer, so the calculation doesn't show which way it moves a threshold.", "threshold_shift_of_all_cells_V": {"mean": -0.043, "standard_error": 0.065, "cells": 127, "mean_from_the_stack_with_no_layer": 0.22}, "r2SCAN": {"vacuum_step_hafnia_less_silica_eV": -0.771, "slab_gap_eV": 3.04, "highest_filled_state_shares": {"O": 0.95, "Si": 0.0, "Hf": 0.05, "Ti": 0.0, "In": 0.0}, "lowest_empty_state_shares": {"O": 0.52, "Si": 0.04, "Hf": 0.02, "Ti": 0.08, "In": 0.33}, "threshold_shift_V": -0.195, "largest_force_left_eV_per_angstrom": 0.109, "dopants": {"In": {"effective_coordination_number": 5.06, "oxygen_bond_angstrom": 2.147, "share_of_its_oxygens_on_Si": 0.57, "share_of_its_oxygens_on_Hf": 0.3}, "Ti": {"effective_coordination_number": 4.09, "oxygen_bond_angstrom": 1.873, "share_of_its_oxygens_on_Si": 0.2, "share_of_its_oxygens_on_Hf": 0.6}}, "Si_O_Si_bridges": 42, "oxygens_on_one_Si": 12, "O_O_bonds": 0}, "HSE06_on_that_structure": {"vacuum_step_hafnia_less_silica_eV": -0.83, "slab_gap_eV": 4.113}, "structure_from_the_learned_potentials": {"cell_angstrom": [10.5, 10.5, 29.0], "elements": "O Si Si Si O O O Si O O O O O O O Si O O Si Si O O Si O O Si O O Si O Si O Si O Si O O O Si O O O O O Si Si O O O Si O O O O Si O O Si O O O O O Si O Si O Si Si Si O O O O Hf O O O Hf Hf O Hf O Hf Hf O O Hf O O O O Hf O O O O Hf Hf O O O Hf O O Hf O O O O Hf O Hf Hf O O Hf Hf Hf O O O O O O O O O Hf O O Hf Hf Hf Hf O O O O Hf O O O O O O Ti In O Ti O In O In O O O In O O In O In O O", "tags": "000101011001010100111011011100010111100000010000100101010111101011000101121212111112222212121112122222221121222112121211212212111121221211222111111111111111111111111", "positions_angstrom": [[7.743, 0.365, 5.614], [9.655, 6.299, 8.233], [7.18, 1.645, 6.489], [4.637, 2.821, 13.34], [1.966, 5.513, 5.816], [2.597, 3.922, 9.791], [10.245, 7.582, 7.448], [2.217, 9.248, 10.34], [1.434, 1.781, 11.068], [6.762, 8.245, 5.42], [7.498, 1.3, 8.067], [0.654, 9.8, 10.636], [8.402, 5.485, 7.582], [8.282, 5.604, 15.567], [0.429, 5.288, 8.155], [2.099, 4.092, 14.27], [3.124, 0.401, 6.841], [3.268, 7.054, 7.578], [2.33, 7.287, 14.745], [2.052, 4.554, 11.223], [5.638, 3.884, 12.686], [9.973, 4.476, 5.863], [3.868, 6.875, 11.086], [5.84, 9.306, 14.064], [5.882, 6.712, 7.407], [9.713, 6.039, 11.287], [4.78, 7.649, 12.172], [7.349, 10.121, 10.162], [1.796, 0.036, 7.71], [5.55, 1.588, 6.29], [4.544, 6.226, 8.165], [3.994, 7.67, 14.794], [3.195, 3.532, 8.257], [9.254, 6.546, 9.794], [8.209, 0.494, 11.246], [8.713, 10.116, 12.544], [7.246, 1.581, 11.949], [1.057, 1.199, 8.605], [6.973, 10.341, 8.616], [4.412, 6.795, 5.28], [4.245, 4.676, 7.783], [9.366, 8.758, 5.428], [4.045, 2.17, 8.366], [1.769, 3.826, 12.684], [7.913, 9.271, 6.009], [8.308, 4.665, 6.185], [7.144, 5.593, 5.381], [2.264, 9.379, 8.756], [2.242, 5.666, 14.658], [2.872, 6.86, 6.001], [5.365, 10.351, 8.258], [4.712, 6.557, 9.738], [7.734, 9.245, 7.658], [2.546, 7.741, 10.698], [6.051, 6.814, 5.795], [9.419, 1.209, 10.399], [7.751, 3.126, 6.159], [5.265, 7.811, 13.704], [1.041, 3.448, 15.281], [0.528, 0.281, 16.002], [9.691, 7.346, 12.299], [1.903, 3.441, 7.245], [5.531, 1.818, 14.268], [0.908, 4.65, 6.722], [0.646, 5.342, 11.012], [2.454, 0.978, 12.094], [0.64, 10.018, 6.739], [0.274, 8.526, 6.248], [4.538, 0.976, 7.408], [0.476, 0.924, 10.118], [1.712, 7.989, 5.61], [3.593, 3.396, 14.505], [6.215, 2.238, 18.029], [2.277, 5.803, 21.898], [10.122, 2.249, 19.44], [10.25, 2.308, 21.692], [9.024, 9.253, 17.637], [2.278, 9.304, 21.901], [4.934, 2.433, 19.619], [4.954, 5.751, 19.547], [6.288, 9.475, 18.258], [10.087, 5.634, 19.615], [6.521, 7.743, 16.391], [3.744, 9.302, 23.299], [6.408, 0.559, 22.197], [7.523, 2.31, 21.899], [4.995, 5.808, 21.715], [6.408, 7.557, 22.197], [3.527, 5.791, 17.981], [5.038, 0.556, 23.671], [1.132, 9.351, 18.08], [7.854, 4.059, 23.716], [10.202, 9.37, 19.579], [6.092, 4.071, 20.111], [8.521, 2.211, 14.324], [7.52, 9.309, 21.902], [3.627, 4.087, 19.883], [3.743, 2.302, 23.299], [9.0, 2.307, 23.28], [10.292, 7.558, 23.646], [7.852, 0.56, 23.714], [10.249, 5.807, 21.692], [3.742, 5.802, 23.297], [4.995, 9.308, 21.716], [8.999, 7.343, 19.365], [2.476, 0.61, 17.79], [2.595, 7.552, 23.715], [6.144, 0.66, 20.07], [2.596, 4.052, 23.715], [5.039, 7.554, 23.672], [1.164, 0.553, 22.18], [3.832, 0.617, 16.294], [2.299, 7.463, 18.345], [1.163, 4.052, 22.177], [3.68, 9.017, 17.794], [2.595, 0.552, 23.72], [5.169, 2.291, 16.275], [9.0, 5.806, 23.279], [2.29, 4.109, 18.417], [1.008, 3.979, 20.052], [10.294, 4.054, 23.648], [9.079, 1.862, 17.574], [10.291, 0.557, 23.647], [5.039, 4.056, 23.673], [6.202, 7.586, 20.006], [4.996, 2.309, 21.716], [0.97, 5.746, 18.138], [1.522, 0.396, 13.255], [4.756, 9.347, 19.623], [0.985, 7.626, 20.013], [2.278, 2.301, 21.901], [7.34, 7.716, 18.294], [1.163, 7.554, 22.177], [8.999, 9.307, 23.279], [7.498, 0.696, 18.203], [7.522, 5.808, 21.9], [9.082, 4.003, 19.36], [3.7, 7.547, 19.838], [7.853, 7.557, 23.714], [6.408, 4.058, 22.198], [10.248, 9.307, 21.692], [3.644, 0.611, 19.412], [0.882, 0.517, 20.044], [8.875, 0.501, 19.701], [3.272, 5.524, 11.693], [1.199, 2.283, 18.045], [0.005, 9.148, 16.377], [0.183, 9.282, 13.003], [3.724, 1.934, 12.352], [6.569, 5.793, 16.045], [6.393, 6.67, 14.038], [5.153, 9.391, 16.202], [3.13, 10.269, 11.181], [10.045, 2.182, 15.76], [8.682, 5.085, 12.153], [5.774, 4.189, 15.923], [3.704, 2.698, 17.729], [8.538, 6.911, 13.984], [1.695, 7.986, 13.482], [9.589, 8.597, 14.836], [7.215, 0.506, 14.048], [6.473, 5.886, 18.034], [7.633, 3.458, 12.843], [6.686, 0.55, 16.168], [1.623, 7.815, 16.155]]}, "structure_after_r2SCAN": {"cell_angstrom": [10.5, 10.5, 29.0], "elements": "O Si Si Si O O O Si O O O O O O O Si O O Si Si O O Si O O Si O O Si O Si O Si O Si O O O Si O O O O O Si Si O O O Si O O O O Si O O Si O O O O O Si O Si O Si Si Si O O O O Hf O O O Hf Hf O Hf O Hf Hf O O Hf O O O O Hf O O O O Hf Hf O O O Hf O O Hf O O O O Hf O Hf Hf O O Hf Hf Hf O O O O O O O O O Hf O O Hf Hf Hf Hf O O O O Hf O O O O O O Ti In O Ti O In O In O O O In O O In O In O O", "tags": "000101011001010100111011011100010111100000010000100101010111101011000101121212111112222212121112122222221121222112121211212212111121221211222111111111111111111111111", "positions_angstrom": [[7.743, 0.365, 5.614], [9.655, 6.299, 8.233], [7.18, 1.645, 6.489], [4.837, 2.874, 13.2], [1.966, 5.513, 5.816], [2.642, 3.938, 9.778], [10.245, 7.582, 7.448], [2.323, 9.282, 10.335], [1.53, 1.819, 11.047], [6.762, 8.245, 5.42], [7.498, 1.3, 8.067], [0.77, 9.84, 10.679], [8.402, 5.485, 7.582], [8.56, 5.618, 15.418], [0.429, 5.288, 8.155], [2.335, 4.179, 14.189], [3.124, 0.401, 6.841], [3.268, 7.054, 7.578], [2.621, 7.367, 14.608], [2.148, 4.603, 11.199], [5.816, 3.95, 12.536], [9.973, 4.476, 5.863], [3.974, 6.903, 11.065], [6.105, 9.349, 13.895], [5.882, 6.712, 7.407], [9.857, 6.128, 11.249], [4.953, 7.684, 12.072], [7.397, 10.14, 10.152], [1.796, 0.036, 7.71], [5.55, 1.588, 6.29], [4.544, 6.226, 8.165], [4.277, 7.73, 14.682], [3.195, 3.532, 8.257], [9.284, 6.57, 9.782], [8.308, 0.535, 11.178], [8.886, 10.177, 12.46], [7.4, 1.658, 11.879], [1.057, 1.199, 8.605], [6.973, 10.341, 8.616], [4.412, 6.795, 5.28], [4.245, 4.676, 7.783], [9.366, 8.758, 5.428], [4.045, 2.17, 8.366], [1.867, 3.869, 12.648], [7.913, 9.271, 6.009], [8.308, 4.665, 6.185], [7.144, 5.593, 5.381], [2.264, 9.379, 8.756], [2.541, 5.752, 14.515], [2.872, 6.86, 6.001], [5.365, 10.351, 8.258], [4.782, 6.556, 9.712], [7.734, 9.245, 7.658], [2.667, 7.78, 10.68], [6.051, 6.814, 5.795], [9.5, 1.234, 10.317], [7.751, 3.126, 6.159], [5.519, 7.86, 13.57], [1.319, 3.61, 15.288], [0.693, 0.351, 15.739], [9.909, 7.466, 12.194], [1.903, 3.441, 7.245], [5.754, 1.866, 14.104], [0.908, 4.65, 6.722], [0.771, 5.416, 10.947], [2.625, 1.047, 12.021], [0.64, 10.018, 6.739], [0.274, 8.526, 6.248], [4.538, 0.976, 7.408], [0.557, 0.948, 10.131], [1.712, 7.989, 5.61], [3.81, 3.452, 14.365], [6.607, 2.304, 17.826], [2.741, 5.89, 21.686], [10.523, 2.346, 19.251], [10.714, 2.395, 21.479], [9.353, 9.37, 17.485], [2.742, 9.39, 21.689], [5.361, 2.53, 19.425], [5.354, 5.825, 19.355], [6.664, 9.532, 18.059], [10.511, 5.719, 19.414], [6.893, 7.817, 16.184], [4.207, 9.389, 23.086], [6.872, 0.646, 21.984], [7.987, 2.397, 21.687], [5.459, 5.895, 21.502], [6.872, 7.644, 21.985], [3.924, 5.878, 17.778], [5.502, 0.643, 23.459], [1.485, 9.469, 17.863], [8.318, 4.146, 23.503], [10.6, 9.465, 19.386], [6.525, 4.156, 19.894], [8.763, 2.32, 14.205], [7.984, 9.396, 21.689], [4.046, 4.18, 19.675], [4.207, 2.389, 23.086], [9.464, 2.394, 23.067], [10.756, 7.645, 23.434], [8.316, 0.647, 23.502], [10.712, 5.894, 21.479], [4.206, 5.889, 23.084], [5.459, 9.395, 21.503], [9.416, 7.405, 19.116], [2.848, 0.69, 17.719], [3.059, 7.639, 23.502], [6.605, 0.748, 19.858], [3.059, 4.139, 23.502], [5.502, 7.641, 23.459], [1.627, 0.64, 21.967], [4.158, 0.677, 16.163], [2.691, 7.534, 18.145], [1.627, 4.139, 21.964], [4.042, 9.099, 17.641], [3.059, 0.639, 23.507], [5.504, 2.33, 16.121], [9.464, 5.893, 23.067], [2.69, 4.194, 18.208], [1.438, 4.072, 19.843], [10.758, 4.141, 23.435], [9.434, 1.964, 17.421], [10.755, 0.644, 23.435], [5.502, 4.143, 23.46], [6.638, 7.67, 19.803], [5.46, 2.396, 21.503], [1.369, 5.822, 17.924], [1.752, 0.456, 13.216], [5.169, 9.4, 19.441], [1.407, 7.72, 19.799], [2.742, 2.388, 21.688], [7.734, 7.784, 18.079], [1.626, 7.64, 21.964], [9.463, 9.394, 23.067], [7.89, 0.753, 18.046], [7.986, 5.895, 21.687], [9.5, 4.094, 19.176], [4.117, 7.612, 19.65], [8.317, 7.644, 23.501], [6.872, 4.145, 21.985], [10.712, 9.394, 21.479], [4.09, 0.687, 19.265], [1.344, 0.594, 19.811], [9.307, 0.593, 19.537], [3.384, 5.551, 11.671], [1.584, 2.357, 17.854], [0.315, 9.236, 16.218], [0.399, 9.35, 12.95], [3.895, 2.019, 12.208], [6.855, 5.839, 15.873], [6.638, 6.706, 13.866], [5.48, 9.456, 16.034], [3.268, 10.337, 11.084], [10.318, 2.297, 15.589], [8.866, 5.207, 12.187], [6.069, 4.233, 15.72], [4.092, 2.766, 17.577], [8.763, 6.982, 13.875], [1.97, 8.079, 13.361], [9.844, 8.614, 14.73], [7.48, 0.575, 13.92], [6.833, 5.963, 17.831], [7.801, 3.547, 12.791], [7.014, 0.608, 15.994], [1.944, 7.894, 16.014]]}, "run_times": ["melt and quench of 2 cells with the learned potential PET-MAD, 64 runs (165 atoms): 2,012 to 5,506 s each on 4 vCPUs (AMD EPYC, Intel Xeon).", "r²SCAN relaxation, 127 runs (165 atoms): 102 to 1,129 s each on 16 vCPUs (AMD EPYC, Intel Xeon).", "HSE06 single point, 4 runs (165 atoms): 474 to 1,427 s each on 16 vCPUs (AMD EPYC, Intel Xeon)."]}